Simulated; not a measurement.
{"formula": "MgTiO3", "space_group": "R3c", "property": "Seebeck coefficient against doping and temperature", "of": {"carriers": "electrons"}, "method": {"name": "Boltzmann equation at a constant relaxation time, on r²SCAN's bands with spin–orbit coupling", "program": "The DFT code and BoltzTraP2 26.3.1"}, "notes": ["BoltzTraP2 interpolated the bands from 207 k-points that symmetry leaves distinct, and misses further points near the edges by about 1 meV.", "Each mass is that of one parabolic band with as many electrons and the same conductivity or Seebeck coefficient.", "The values without an axis are for grains of all orientations side by side.", "While one sign of carrier conducts, the coefficient depends on how the relaxation time changes with energy, and not on its length. The second set of values has scattering in proportion to the density of states, which in doped crystals missed measurements by more, nearly always falling short, and sometimes had the wrong sign.", "Doping only moves the Fermi level in the static crystal's bands, which is crude at 10²¹ per cm³. Phonon drag and polarons are left out, and whether the crystal can be so doped or so heated isn't calculated.", "The remaining notes are on the crystal's structure and ground state.", "In a wide-gap oxide of Ti, V, Nb, Ta, Mo or W, the gap in r²SCAN is typically 0 to 15% below the measured edge of absorption, by our tests."], "caution": "Some of these results are doubtful; see the notes after them.", "structure": {"cell": {"a": 5.069, "c": 13.74}, "sites": [["Mg", "6a", 0, 0, 0], ["Ti", "6a", 0, 0, 0.2141], ["O", "18b", 0.0426, 0.3465, 0.2735]], "relaxed_in": "r²SCAN", "starting_structure": "a calculated one from the Materials Cloud three-dimensional crystals database, as copied in the data set Massive Atomic Diversity"}, "values": {"net_doping_per_cm3": [1e+18, 1e+19, 1e+20, 1e+21], "seebeck_coefficient_microvolt_per_K": {"300 K": [-781, -583, -385, -193], "600 K": [-850, -652, -454, -257], "900 K": [-881, -682, -484, -286]}, "seebeck_coefficient_with_scattering_by_density_of_states_microvolt_per_K": {"300 K": [-719, -521, -326, -149], "600 K": [-817, -619, -421, -228], "900 K": [-863, -664, -466, -270]}, "seebeck_coefficient_by_axis_microvolt_per_K": {"a": {"300 K": [-783, -585, -387, -195], "600 K": [-850, -651, -453, -256], "900 K": [-878, -680, -482, -283]}, "c": {"300 K": [-778, -579, -382, -189], "600 K": [-852, -653, -455, -259], "900 K": [-885, -687, -488, -290]}}, "conductivity_over_relaxation_time_1e18_per_ohm_m_s": {"300 K": [0.011, 0.1, 1.0, 9.7], "600 K": [0.0077, 0.077, 0.77, 7.3], "900 K": [0.0061, 0.061, 0.61, 5.9]}, "conductivity_over_relaxation_time_by_axis_1e18_per_ohm_m_s": {"a": {"300 K": [0.0099, 0.098, 0.98, 9.1], "600 K": [0.0073, 0.073, 0.72, 6.9], "900 K": [0.0057, 0.057, 0.57, 5.5]}, "c": {"300 K": [0.012, 0.12, 1.2, 11], "600 K": [0.0085, 0.085, 0.85, 8.2], "900 K": [0.0069, 0.069, 0.69, 6.7]}}, "fermi_level_above_the_conduction_band_bottom_eV": {"300 K": [-0.17, -0.11, -0.05, 0.02], "600 K": [-0.4, -0.29, -0.17, -0.04], "900 K": [-0.65, -0.48, -0.3, -0.11]}, "conductivity_mass_in_electron_masses": {"300 K": [2.7, 2.7, 2.7, 2.9], "600 K": [3.7, 3.7, 3.7, 3.8], "900 K": [4.6, 4.6, 4.6, 4.8]}, "seebeck_mass_in_electron_masses": {"300 K": [9.3, 9.3, 9.2, 9.0], "600 K": [7.9, 7.9, 7.9, 7.7], "900 K": [6.7, 6.7, 6.7, 6.5]}, "highest_power_factor_over_relaxation_time_1e10_W_per_m_K2_s": {"300 K": 36, "600 K": 48, "900 K": 48}, "doping_at_that_power_factor_per_cm3": {"300 K": 1e+21, "600 K": 1e+21, "900 K": 1e+21}, "seebeck_coefficient_at_that_power_factor_microvolt_per_K": {"300 K": -193, "600 K": -257, "900 K": -286}, "gap_of_these_bands_eV": 3.87}, "ground_state": {"method": "r²SCAN", "program": "dft", "energy_above_hull_meV_per_atom": 21, "magnetic_order": "none"}, "notes_on_the_results": {"notes": ["The bands have a gap of 3.87 eV, against a gap of 3.89 eV without spin–orbit coupling.", "Within 0.3 eV of their bottom, the conduction bands have minima at a point near k = (0.33, 0.32, 0.01) (6 valleys). Here k is in the reciprocal axes of the conventional cell. Valleys with a barrier of under 15 meV between them count as one.", "The highest power factor is sought among the dopings of 10¹⁷ to 10²¹ per cm³ that give the coefficient the carriers' own sign, and leave the Fermi level within 0.5 eV of the gap. At 300, 600 and 900 K it is still rising at one of those limits.", "The remaining notes are on the crystal's structure and ground state.", "The crystal lies 21 meV per atom above another structure of this formula, a measured one (COD 9003758) in space group R-3."], "on_the_method": {"known_error": "In our only tests with gaps over 1 eV in r²SCAN, on three oxides and TiCoSb, whose gaps reach 2.2 eV, it fell short of all 14 measured coefficients, typically by a third."}}, "run_times": {"this_property": ["r²SCAN+SOC single point with band energies, 2 runs (10 atoms, 108 k-points): 10 s (bands at 49 k-points) and 20 s (bands at 180 k-points) on 16 vCPUs (AMD EPYC).", "r²SCAN+SOC single point with band energies (10 atoms, 108 k-points, bands at 18 k-points): 17 s on 4 vCPUs (AMD EPYC).", "BoltzTraP2, band interpolation and Boltzmann transport (10 atoms, 28 bands, 207 irreducible k-points): 19 s on 4 vCPUs (AMD EPYC).", "BoltzTraP2, band interpolation and search for valleys (10 atoms, 28 bands, 207 irreducible k-points): 5 s on 4 vCPUs (AMD EPYC).", "Together these used 11 vCPU-minutes."]}}